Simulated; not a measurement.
{"formula": "K8Sb2Se", "space_group": "Immm", "property": "refractive index and optical absorption", "method": {"name": "r²SCAN+rVV10 by independent particles, moved to HSE06's gap, without excitons, local fields, phonons or spin–orbit coupling", "program": "dft", "known_error": "In our tests on 54 crystals with direct gaps over 1.2 eV, it missed the refractive index measured below the gap by 3% on average, while Abbe numbers were about a quarter too high, and absorption near the edge was often only half the measured."}, "notes": ["If p, d or f levels of Sb form a band edge, spin–orbit coupling mixes them, which can shrink the spread between polarisations.", "The onsets share the error of HSE06's gap. In our tests on 150 semiconductors to which it gave 1 to 4 eV, HSE06 missed the measured gap by 0.3 eV on average, and was up to about 1 eV too narrow in ionic ones.", "The remaining notes are on the crystal's structure and ground state.", "Without spin–orbit coupling, a narrow gap in r²SCAN+rVV10 of a compound of Sb, Te, Hg or Tl can be too wide as well as too narrow."], "caution": "Some of these results are doubtful; see the notes after them.", "values": {"refractive_index_at_long_wavelengths": 2.35, "electronic_permittivity": 5.51, "refractive_index_at_589_nm": 2.78, "refractive_index_at_589_nm_by_polarisation": {"along a": 2.65, "along b": 2.79, "along c": 2.89}, "birefringence_at_long_wavelengths": 0.05, "birefringence_at_589_nm": 0.243, "abbe_number": null, "onset_of_direct_absorption_at_1_per_μm_eV": 1.34, "onset_above_band_gap_eV": 0.21, "onset_of_direct_absorption_at_10_per_μm_eV": 2.21, "direct_absorption_at_589_nm_per_μm": 7.7, "efficiency_of_an_ideal_solar_cell_0.5_μm_thick_by_direct_absorption_percent": 28.2}, "structure": {"cell": {"a": 5.894, "b": 7.898, "c": 17.799}, "sites": [["K", "4g", 0, 0.2608, 0], ["K", "4i", 0, 0, 0.1972], ["K", "8l", 0, 0.2446, 0.3565], ["Sb", "4j", 0.5, 0, 0.3234], ["Se", "2b", 0, 0.5, 0.5]], "relaxed_in": "r²SCAN+rVV10", "starting_structure": "a calculated one from the Alexandria database"}, "ground_state": {"method": "r²SCAN+rVV10", "program": "dft", "energy_above_hull_meV_per_atom": 16, "magnetic_order": "none"}, "notes_on_the_results": {"notes": ["Every transition is moved up by 0.21 eV, which makes the least direct gap 1.16 eV, as in HSE06. The band gap in HSE06 is 1.13 eV, and without phonons nothing is absorbed between the two.", "The transition across r²SCAN+rVV10's least direct gap, at Γ, is allowed: its Kane energy 2|p|²/m is 1.02 eV, as a mean over polarisations (3.1 along a, 0.00 along b and 0.00 along c).", "Some polarisation reaches 1 per μm at 1.18 eV, and at 1.54 eV all of them do, a spread of 0.36 eV. By axis, it is first reached at 1.18 eV along a, 1.38 eV along b and 1.54 eV along c.", "Up to 8 eV, the mean ε₂, smoothed by 0.1 eV, has peaks of 5.7 at 2.7 eV, 7.3 at 4.1 eV and 2.2 at 7.4 eV.", "Light of 589 nm lies above the direct gap, so the index there is the real part of a complex one, which we haven't tested and which can change fast with the wavelength. The mean index rises by 0.2483 from 656 to 486 nm, for an Abbe number of 7.2, which doesn't count, since the crystal absorbs at or near those wavelengths.", "Sunlight (AM1.5G) offers 43.3 mA/cm² above the band gap of 1.13 eV, of which a film 500 nm thick on a mirror, with no reflection at its front, absorbs 36.7. With only the radiative loss of a perfect absorber with that gap, a film's efficiency would be 28.2%.", "Spin–orbit coupling, which is left out, narrows the least direct gap by 0.09 eV, and may move the onsets by as much."]}, "run_times": {"this_property": ["HSE06 single point with band energies (11 atoms, 48 k-points, bands at 4 k-points): 42 s on 32 vCPUs (Intel Xeon).", "r²SCAN+rVV10 single point with independent-particle optics (11 atoms, 72 k-points, 129 bands, k·p interpolation between the k-points): 1.8 min on 4 vCPUs (Intel Xeon).", "r²SCAN+rVV10 single point with independent-particle optics (11 atoms, 72 k-points, 1 k-point for the optics, 20 empty bands): 77 s on 4 vCPUs (Intel Xeon).", "Together these used 35 vCPU-minutes."]}}